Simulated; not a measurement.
{"title": "In in place of Ga, by its depth in GaAs(110), strained by −3.0% in its plane", "sort": "surface segregation", "process": "epitaxy on GaAs from the vapour, or its doping, pretreatment or contamination", "equation": "In (deep) + Ga (shallow) → In (shallow) + Ga (deep)", "surface": "GaAs(110), strained by −3.0% in its plane: unreconstructed, and the face of cleavage rather than the usual one of growth. It is clean.", "series": [{"series": "surface segregation, as the strain changes (dopant: In; its sublattice: cation sites; crystal: GaAs; face: (110); cover: none)", "what_changes": "the strain", "here": "strained by −3.0% in its plane"}, {"series": "surface segregation, as the face changes (dopant: In; its sublattice: cation sites; crystal: GaAs; cover: none; strain: strained by −3.0% in its plane)", "what_changes": "the face", "here": "(110)"}, {"series": "surface segregation, as the dopant changes (its sublattice: cation sites; crystal: GaAs; face: (110); cover: none; strain: strained by −3.0% in its plane)", "what_changes": "the dopant", "here": "In"}], "method": {"slab": "The slab has 9 atomic layers, and was built, before its strain, at the bulk's r²SCAN+rVV10 lattice constants. Its lowest layer is held, as is the underside's ending of H. The top's reconstruction and cover were chosen, and weren't tested against others. The dopant was relaxed from the lattice's sites. No other form, such as an interstitial, was searched for. For this record DFT relaxed all but the 24 held atoms of the slab's 120 (Ga₅₃InAs₅₄H₁₂), in a periodic cell of 11.62 by 10.96 Å at 90° (1.27 nm²) that is 30 Å high.", "dft": "Plane-wave PAW DFT in our DFT code, with a cutoff of 510 eV (around which the plane waves fade out), a 2×2 mesh of k-points shifted from Γ by 0.5 and 0.5 of a step, Gaussian smearing of 0.02 eV and a dipole correction. Structures were converged on r²SCAN+rVV10's own forces, to 0.03 eV/Å unless a doubt says otherwise, by our optimiser, in which a learned potential only chooses the next point. Each energy is then a single point with a search for lower electronic states, magnetic ones included. The values in HSE06-D3(BJ), rev-vdW-DF2, RPBE and ωB97M-V are such single points on r²SCAN+rVV10's structures, and not those methods' own minima or saddles. RPBE has no dispersion term, so can put a state that dispersion binds, as it does a large adsorbed molecule, far too high.", "search": "Each slab was relaxed by DFT from the built lattice, with no search for rebuilt forms, so a lower form may exist."}, "known_errors": ["This sort of step missed our check against measurements. Against 6 measured segregation enthalpies on Si(001) and Ge(001), r²SCAN+rVV10 was off by 0.29 eV on average (53% of their mean size), and too low in 4. On the same structures the error was 0.30 eV (53%) in HSE06-D3(BJ), 0.26 eV (47%) in rev-vdW-DF2, 0.28 eV (51%) in RPBE. Of 9 differences over 0.3 eV between those cases, r²SCAN+rVV10 had the right sign in 8, and was off by 0.39 eV (72%) on average. The references are all one laboratory's, from growth that may not have reached equilibrium, and no compound was checked.", "On our structures, mostly of non-metals, VASP's single points repeated 133 of r²SCAN+rVV10's barriers to 0.008 eV on average (1% of their mean size), and 159 reaction energies to 0.012 eV (1%). A finer k-mesh moved such values by under 0.01 eV on average (under 1%), and by 0.17 eV at most.", "Segregation energies can depend more on the k-mesh than that average, where the dopant gives a carrier. A dopant can also give its carrier to the surface's own states, and its energy then needn't have levelled off by the deep reference's layer.", "Energies are electronic ones, extrapolated to no smearing, with no zero-point, thermal or entropy terms and no spin–orbit coupling. They hold for this slab and coverage, and the slab's size wasn't varied for this case."], "values": [{"quantity": "segregation energy to the top atomic layer", "definition": "The neutral slab's energy with the In atom there, less that with it in the sixth atomic layer, so it's negative where the shallower site is favoured. There is one In atom to 127 Å² of the face, so neither state is the dilute bulk's.", "eV": {"r²SCAN+rVV10": -0.28, "HSE06-D3(BJ)": -0.27, "rev-vdW-DF2": -0.27, "RPBE": -0.27, "ωB97M-V": -0.23}, "agreement": "The slab's 4 methods with dispersion agree on the sign, and span 0.05 eV, or 18% of r²SCAN+rVV10's value. RPBE, without dispersion, has the same sign as r²SCAN+rVV10."}, {"quantity": "segregation energy to the second atomic layer", "definition": "As for the value before, at this site.", "eV": {"r²SCAN+rVV10": -0.18, "HSE06-D3(BJ)": -0.15, "rev-vdW-DF2": -0.18, "RPBE": -0.19, "ωB97M-V": -0.16}, "agreement": "The slab's 4 methods with dispersion agree on the sign, and span 0.03 eV, or 17% of r²SCAN+rVV10's value. RPBE, without dispersion, has the same sign as r²SCAN+rVV10."}, {"quantity": "segregation energy to the third atomic layer", "definition": "As for the value before, at this site.", "eV": {"r²SCAN+rVV10": -0.01, "HSE06-D3(BJ)": -0.01, "rev-vdW-DF2": 0.0, "RPBE": 0.0, "ωB97M-V": -0.01}, "agreement": "The slab's 4 methods with dispersion span 0.01 eV."}, {"quantity": "segregation energy to the fourth atomic layer", "definition": "As for the value before, at this site.", "eV": {"r²SCAN+rVV10": -0.01, "HSE06-D3(BJ)": -0.01, "rev-vdW-DF2": -0.02, "RPBE": -0.02, "ωB97M-V": -0.01}, "agreement": "The slab's 4 methods with dispersion agree on the sign, and span 0.01 eV."}], "states": {"about": "All of these are r²SCAN+rVV10's, unless a key names another method. An atom's number is its place in the cell, and a bonded neighbour is any atom within about 1.3 times the sum of the covalent radii, which at a saddle can be a mere contact. A slab's gap and edges are those of the whole thin slab at its k-points, surface states and underside included, so they aren't the material's own. Those points omit Γ, so they can overstate even the slab's gap, and serve only to compare states. The dipole is the whole cell's, and is positive where its positive end is on top.", "each": [{"state": "In in the top atomic layer", "formula": "Ga₅₃InAs₅₄H₁₂", "forms_relaxed_by_dft": 1, "bonded_neighbours_Å": {"In8": "As5 2.55, As4 2.55, As20 2.57"}, "bader_charges_e": {"In8": 0.75}, "gap_eV": {"r²SCAN+rVV10": 1.46, "HSE06-D3(BJ)": 1.83}, "band_edges_from_the_vacuum_eV": {"r²SCAN+rVV10": {"highest_filled": -5.13, "lowest_empty": -3.67}, "HSE06-D3(BJ)": {"highest_filled": -5.29, "lowest_empty": -3.46}}, "dipole_e_Å": -0.08, "positions_Å": "As4 1.80 3.66 23.92; As5 5.94 3.67 23.92; In8 3.87 5.01 23.27; As20 3.87 6.80 21.43"}, {"state": "In in the second atomic layer", "formula": "Ga₅₃InAs₅₄H₁₂", "forms_relaxed_by_dft": 1, "bonded_neighbours_Å": {"In16": "As13 2.57, As14 2.57, As28 2.63, As4 2.65"}, "bader_charges_e": {"In16": 0.78}, "gap_eV": {"r²SCAN+rVV10": 1.4, "HSE06-D3(BJ)": 1.77}, "band_edges_from_the_vacuum_eV": {"r²SCAN+rVV10": {"highest_filled": -5.17, "lowest_empty": -3.77}, "HSE06-D3(BJ)": {"highest_filled": -5.33, "lowest_empty": -3.55}}, "dipole_e_Å": -0.11, "positions_Å": "As4 1.94 4.03 24.12; As13 -0.08 1.20 21.53; As14 3.95 1.20 21.53; In16 1.94 2.77 21.79; As28 1.94 4.02 19.48"}, {"state": "In in the third atomic layer", "formula": "Ga₅₃InAs₅₄H₁₂", "forms_relaxed_by_dft": 1, "bonded_neighbours_Å": {"In32": "As29 2.55, As28 2.55, As44 2.56, As20 2.59"}, "bader_charges_e": {"In32": 0.81}, "gap_eV": {"r²SCAN+rVV10": 1.44, "HSE06-D3(BJ)": 1.81}, "band_edges_from_the_vacuum_eV": {"r²SCAN+rVV10": {"highest_filled": -5.16, "lowest_empty": -3.73}, "HSE06-D3(BJ)": {"highest_filled": -5.32, "lowest_empty": -3.51}}, "dipole_e_Å": -0.11, "positions_Å": "As20 3.87 6.82 21.69; As28 1.84 3.89 19.55; As29 5.90 3.89 19.55; In32 3.87 5.44 19.50; As44 3.87 6.82 17.34"}, {"state": "In in the fourth atomic layer", "formula": "Ga₅₃InAs₅₄H₁₂", "forms_relaxed_by_dft": 1, "bonded_neighbours_Å": {"In40": "As38 2.54, As37 2.54, As28 2.57, As52 2.58"}, "bader_charges_e": {"In40": 0.82}, "gap_eV": {"r²SCAN+rVV10": 1.42, "HSE06-D3(BJ)": 1.79}, "band_edges_from_the_vacuum_eV": {"r²SCAN+rVV10": {"highest_filled": -5.17, "lowest_empty": -3.75}, "HSE06-D3(BJ)": {"highest_filled": -5.33, "lowest_empty": -3.53}}, "dipole_e_Å": -0.11, "positions_Å": "As28 1.94 4.06 19.69; As37 -0.09 1.17 17.46; As38 3.97 1.17 17.46; In40 1.94 2.70 17.50; As52 1.94 4.07 15.32"}, {"state": "In in the sixth atomic layer", "formula": "Ga₅₃InAs₅₄H₁₂", "forms_relaxed_by_dft": 1, "bonded_neighbours_Å": {"In64": "As61 2.54, As62 2.54, As76 2.57, As52 2.57"}, "bader_charges_e": {"In64": 0.82}, "gap_eV": {"r²SCAN+rVV10": 1.42, "HSE06-D3(BJ)": 1.79}, "band_edges_from_the_vacuum_eV": {"r²SCAN+rVV10": {"highest_filled": -5.17, "lowest_empty": -3.74}, "HSE06-D3(BJ)": {"highest_filled": -5.33, "lowest_empty": -3.53}}, "dipole_e_Å": -0.11, "positions_Å": "As52 1.94 4.07 15.58; As61 -0.10 1.17 13.41; As62 3.97 1.17 13.41; In64 1.94 2.70 13.41; As76 1.94 4.07 11.23"}]}, "run_times": ["r²SCAN+rVV10 relaxation in our DFT code, with the learned potential PET-MAD choosing the steps, 5 runs (120 atoms): 203 to 665 s each on 16 vCPUs (AMD EPYC, Intel Xeon).", "r²SCAN+rVV10 single point in our DFT code, with a search for lower electronic states, 5 runs (120 atoms): 237 to 419 s each on 16 vCPUs (AMD EPYC, AMD EPYC 9755, Intel Xeon, Intel Xeon 6975P-C).", "rev-vdW-DF2 single point in our DFT code, with a search for lower electronic states, 5 runs (120 atoms): 146 to 486 s each on 16 vCPUs (AMD EPYC, Intel Xeon).", "RPBE single point in our DFT code, with a search for lower electronic states, 5 runs (120 atoms): 143 to 522 s each on 16 vCPUs (AMD EPYC, Intel Xeon).", "HSE06-D3(BJ) single point in our DFT code, with a search for lower electronic states, 5 runs (120 atoms): 34 to 36 s each on one H100.", "ωB97M-V single point in our DFT code, with a search for lower electronic states, 5 runs (120 atoms): 86 to 97 s each on one H100."]}